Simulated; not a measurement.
{"formula": "CaF2", "space_group": "Fm-3m", "property": "point defect", "of": {"defect": "interstitial H"}, "method": {"name": "HSE06 supercell at one k-point, with the atoms relaxed from where r²SCAN left them after a search in PBEsol, and corrected for its size, with r²SCAN's changes of energy in a larger supercell of 117 atoms", "program": "VASP 6.6.1, with our DFT code for the band gap and the permittivities, and pydefect 0.10.1 for the correction", "known_error": "Hydrogen's levels were 0.09 eV from measured ones on average in eight semiconductors, though in wide gaps it came out deep where a shallow state is also seen; those tests had no larger supercell and no relaxation in the hybrid."}, "notes": ["Charges from +1 to −1 were calculated, in a supercell of 60 atoms whose images lie 10.2 Å apart. There, at one mean-value k-point, away from Γ, VASP relaxed nine defect structures with PBEsol, and then, with r²SCAN, the best at each charge that the defect held. A relaxation stops, often at its first step in the second functional, once it is predicted to gain under 4 meV more in the first or 8 meV in the second, and that gain is counted. One that runs out of steps may have up to 50 meV left. The size correction (after Kumagai and Oba) uses a static permittivity of 7.2.", "Only the nearest neighbours are listed, so longer bonds may be left out.", "The remaining notes are on the crystal's structure and ground state.", "The gap of a halide in r²SCAN is typically 25 to 35% too narrow, by our tests."], "caution": "Some of these results are doubtful; see the notes after them.", "values": {"host_band_gap_eV": 9.45, "stable_charges": [1, -1], "transition_levels": [{"charges": "+1/-1", "above_valence_band_eV": 6.04, "below_conduction_band_eV": 3.41}]}, "structure": {"cell": {"a": 5.44}, "sites": [["Ca", "4a", 0, 0, 0], ["F", "8c", 0.25, 0.25, 0.25]], "relaxed_in": "r²SCAN", "starting_structure": "a measured one from the Crystallography Open Database"}, "ground_state": {"method": "r²SCAN", "program": "our DFT code", "energy_above_hull_meV_per_atom": 0, "magnetic_order": "none"}, "notes_on_the_results": {"notes": ["VASP then relaxed the perfect cell and three of the defect's structures in HSE06, on the same lattice. The perfect cell's atoms hardly moved. The valence-band top is the perfect cell's highest level, moved by r²SCAN's step from its k-point to the true top, and the gap of 9.4 eV is HSE06's by our DFT code.", "With r²SCAN, VASP also relaxed the states that are stable or nearly so in a larger supercell, of 117 atoms whose images lie 12.8 Å apart, and corrected them likewise. That changed their energies by −0.03 eV at +1, 0.00 eV at 0 and +0.01 eV at −1. HSE06 wasn't run in that cell, and its energies at those charges are given the same changes.", "As the Fermi level rises through the gap, the defect's charge goes from +1 to −1. (+1/−1) lies 6.04 eV above the valence-band top and 3.41 eV below the conduction-band bottom. It takes more than one electron at once (negative U), and there the charge 0 lies 0.29 eV higher.", "Counting from the valence-band top, the study from r²SCAN's energies, in the same gap, has (+1/−1) at 5.86 eV.", "At a charge of +1, it has 2 F at 1.12 Å. At a charge of −1, it has 8 F at 2.48 to 2.52 Å and 6 Ca at 2.58 to 2.62 Å.", "The defect's own relaxation in HSE06 gained 0.02 eV at +1, 0.00 eV at 0 and 0.00 eV at −1.", "From H₂ gas at 1000 K and 1 bar, whatever else that would form, H⁺ costs −2.94 eV with the Fermi level at the valence-band top.", "The following capture's numbers are only for information, and aren't settled, since one of its two states isn't counted as stable. At a charge of −1 the defect can capture a hole from the valence-band top, which frees 5.74 eV. The atoms then move, by 2.8 amu^½ Å in mass-weighted distance, and give 2.13 eV to phonons, so the emission peaks at 3.62 eV. Of that relaxation, 0.70 eV is the correction for the cell's size, mostly for the ions' polarisation beyond it. The motion and its forces are only those within the cell. By the forces that set off that motion, the phonons' mean energy is 46 meV, and so the Huang–Rhys factor is 46. That makes the band 0.74 eV wide at half its height in the cold, and 0.87 eV at 300 K. The two states' parabolas cross 1.5 eV up, which is the classical barrier to capture without light. Any error in HSE06's gap passes into these energies. This capture is at the level (0/−1), 5.74 eV above the valence-band top and 3.70 eV below the conduction-band bottom. That isn't among the levels above, since the state at a charge of 0 misses being stable by 0.29 eV where it comes nearest. In that state, with one unpaired electron and 73% of the atoms' spin on one H, it has 8 F at 2.38 Å and 6 Ca at 2.72 Å.", "HSE06 often makes so wide a gap too narrow, by a few tenths of an eV or, in the widest, by over 2 eV, so levels may lie further from one edge or both than is given, and one just inside the true gap may be missed.", "The remaining notes are on the crystal's structure and ground state.", "Only estimates put some other structures of this formula higher, so one may still be lower. They rest partly on a stored DFT result in our DFT code's r²SCAN+rVV10, shifted by a fit to the scale of our DFT code's r²SCAN, and partly on a structure that a learned potential relaxed, and DFT didn't."]}, "run_times": {"this_property": ["Our DFT code, r²SCAN single point (3 atoms, 6×6×6 k-mesh): 3 s on 4 vCPUs (AMD EPYC).", "Our DFT code, HSE06 single point with band energies (3 atoms, 5×5×5 k-mesh, bands at 3 k-points): 5 s on 16 vCPUs (AMD EPYC).", "Our DFT code, r²SCAN single point with band energies (3 atoms, 432 k-points, bands at 4 k-points): 3 s on 4 vCPUs (AMD EPYC).", "Our DFT code, r²SCAN DFPT Γ-point phonons, permittivity and Born charges with their ground state (3 atoms, 6×6×6 k-mesh, 6×6×6 k-mesh for the density and further k-points of its own for the field's response): 6 s on 4 vCPUs (AMD EPYC).", "pydefect, finite-size charge corrections, 14 runs: 2 to 4 s each on 4 vCPUs, summing to 33 s.", "Its runs, timed or not, include those on the perfect crystal, and the semilocal search for the defect's structures."]}}